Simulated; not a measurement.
{"material": "amorphous SiO₂/largely crystalline HfO₂ with an oxide layer of 50% Ag and 50% Ge", "family": "dipole layers between amorphous silica and largely crystalline hafnia", "design": {"dopant": "Ag", "codopant": "Ge", "share": 50}, "added_cations_1e14_per_cm2": {"Ag": 3.63, "Ge": 3.63}, "method": "Learned potentials made this structure. NEP89 quenched the two films, and PET-MAD relaxed them, and then, with every mass set to 25 u, melted the middle of the stack at 5000 K, held it at 3200 K for 4.5 ps, cooled it to 1400 K in 9 ps and then to 100 K, and relaxed it. r²SCAN at 500 eV (PAW, Γ point, dipole correction) then relaxed it for up to 12 steps, towards 0.12 eV/Å. Atoms tagged 0 stayed where the potentials put them, and those tagged 2 moved as one body. The undoped stacks' and crystalline oxides' values were calculated beforehand in the DFT code, with the same PAW files. A threshold shift is the vacuum step of a blank, which is the same stack with a layer of HfO₂, less this stack's.", "check_against_measurements": "This method missed its check: for six elements, differences between mean shifts were 0.32 V off, where 0.25 was allowed and predicting no change gives 0.44. That supports a large change's direction, and not its size. The other quantities are unchecked. No measured shift was compared for Ag. No measured shift was compared for Ge.", "limits": "There is no silicon channel, gate metal or fixed charge, and the layer was put at the interface by hand. The potentials have no explicit long-range electrostatics. PET-MAD's energies favour large dipoles more than r²SCAN's do, so it probably exaggerates differences between layers. The slab's free faces can set its gap. The melt's height is fixed by an assumed volume for each oxide, which the added thickness mostly repeats.", "note": "This is one small glass. Its step scatters from glass to glass by 0.6 to 1.2 V, depending on the layer, so only the mean of many is a prediction. A state's shares are as the DFT code divides it among the atoms, and another division would give other shares.", "zero_of_the_shifts": "The blank only adds HfO₂ to HfO₂, which should shift nothing, yet its vacuum step lies 0.26 ± 0.05 V from that of the stack with no layer, for an unknown cause. So the zero of these shifts is unsure by about that much, and those from the blank were mostly more negative than the measured ones.", "threshold_shift_of_all_cells_V": {"mean": -0.768, "standard_error": 0.079, "cells": 123, "mean_from_the_stack_with_no_layer": -0.512}, "left_out_of_the_mean_because": "the gap was under 0.2 eV", "r2SCAN": {"vacuum_step_hafnia_less_silica_eV": -0.586, "slab_gap_eV": 0.015, "highest_filled_state_shares": {"O": 0.77, "Si": 0.0, "Hf": 0.04, "Ge": 0.01, "Ag": 0.18}, "lowest_empty_state_shares": {"O": 0.46, "Si": 0.01, "Hf": 0.02, "Ge": 0.12, "Ag": 0.38}, "threshold_shift_V": -1.054, "largest_force_left_eV_per_angstrom": 0.095, "dopants": {"Ag": {"effective_coordination_number": 3.21, "oxygen_bond_angstrom": 2.344, "share_of_its_oxygens_on_Si": 0.62, "share_of_its_oxygens_on_Hf": 0.54}, "Ge": {"effective_coordination_number": 3.69, "oxygen_bond_angstrom": 1.771, "share_of_its_oxygens_on_Si": 0.08, "share_of_its_oxygens_on_Hf": 0.85}}, "Si_O_Si_bridges": 43, "oxygens_on_one_Si": 10, "O_O_bonds": 0}, "structure_from_the_learned_potentials": {"cell_angstrom": [10.5, 10.5, 29.0], "elements": "O O Si O Si O Si O O O O Si O Si O O Si O O O O O O Si O O O O Si O O O Si Si Si O O Si O O Si O Si O O Si Si O O Si O Si Si O Si Si O O O O O O O O O O O Si O O Si Si O O Hf Hf O O O Hf Hf O O O O Hf Hf O Hf O Hf Hf O O O O O O O Hf Hf O O O O O O O O O Hf Hf O O O Hf Hf O O Hf O Hf O O O O Hf O Hf Hf O Hf Hf O O O O O Hf O Hf O O O O Ge Ag Ag Ag O Ge O O O Ge O O O Ag Ge O O", "tags": "000011001110110101010000001100001000010110110011101011110100011001001010111221221112122122212111212211112111122112121222212221112221122212121221111111111111111111", "positions_angstrom": [[2.664, 7.051, 7.691], [5.564, 3.476, 8.162], [6.219, 0.589, 7.192], [2.446, 10.055, 9.102], [4.652, 1.933, 11.453], [7.99, 0.527, 10.829], [6.163, 3.412, 6.662], [1.375, 8.033, 5.658], [8.92, 9.389, 12.486], [6.942, 6.983, 10.374], [0.25, 7.604, 12.125], [8.824, 4.387, 7.48], [5.85, 4.98, 11.445], [6.722, 3.672, 11.83], [7.292, 1.156, 8.304], [7.872, 4.116, 12.838], [5.41, 6.345, 6.168], [4.3, 6.892, 10.126], [6.736, 7.254, 5.859], [0.32, 9.762, 10.608], [0.376, 8.959, 7.91], [8.032, 5.595, 8.16], [9.531, 3.603, 8.72], [0.558, 3.048, 8.742], [3.46, 4.846, 8.74], [6.916, 9.828, 6.458], [5.726, 2.569, 12.523], [7.258, 2.999, 10.423], [0.179, 8.973, 6.311], [4.008, 6.889, 5.474], [3.392, 2.081, 8.762], [5.607, 4.732, 5.844], [1.122, 3.785, 11.598], [7.649, 8.38, 6.65], [3.836, 6.4, 8.618], [9.908, 4.815, 6.339], [5.872, 1.86, 6.195], [10.459, 9.208, 12.121], [5.21, 6.528, 7.767], [1.487, 7.612, 9.875], [0.881, 9.194, 14.813], [7.77, 8.082, 8.26], [5.586, 6.5, 11.096], [9.5, 6.848, 9.906], [9.162, 8.438, 6.012], [3.307, 0.58, 8.14], [8.058, 6.837, 9.216], [0.896, 9.872, 13.297], [2.308, 4.021, 12.689], [0.934, 4.253, 6.234], [4.243, 3.29, 10.631], [4.21, 3.451, 9.026], [7.052, 1.446, 9.919], [6.39, 10.098, 12.795], [1.138, 9.126, 9.344], [7.853, 0.115, 12.428], [0.987, 2.714, 5.612], [5.504, 1.071, 10.322], [1.383, 4.032, 7.763], [1.86, 5.415, 5.6], [4.829, 0.07, 7.888], [1.252, 2.962, 10.186], [8.403, 1.317, 13.371], [2.594, 0.757, 6.685], [7.766, 3.491, 6.68], [8.642, 3.012, 15.771], [0.278, 0.039, 5.805], [2.464, 6.873, 6.071], [5.257, 7.194, 12.554], [0.528, 1.597, 7.994], [0.378, 6.779, 10.749], [1.073, 1.298, 6.464], [4.495, 5.648, 17.306], [0.697, 10.287, 15.995], [0.848, 6.008, 18.542], [2.515, 8.691, 23.105], [1.045, 8.694, 21.712], [7.799, 3.058, 18.814], [9.016, 8.702, 21.504], [2.517, 1.689, 23.104], [9.97, 6.441, 15.815], [8.079, 5.998, 16.202], [5.051, 6.826, 19.919], [1.37, 10.442, 23.526], [0.204, 1.57, 17.85], [2.516, 5.187, 23.102], [10.433, 3.44, 21.989], [10.258, 10.413, 19.709], [7.77, 5.192, 23.089], [3.814, 6.94, 23.475], [5.179, 6.941, 21.999], [6.014, 2.066, 18.813], [3.813, 10.44, 23.48], [6.344, 8.474, 18.572], [10.327, 6.831, 19.921], [3.246, 1.378, 17.56], [9.016, 1.691, 21.507], [7.508, 0.67, 19.265], [1.048, 5.19, 21.706], [5.177, 10.441, 22.002], [3.917, 5.241, 19.303], [3.397, 3.577, 15.82], [4.99, 0.013, 19.836], [2.231, 4.286, 18.565], [3.762, 8.695, 21.519], [10.0, 4.916, 17.516], [0.197, 7.76, 17.495], [5.006, 3.537, 19.739], [2.318, 8.533, 15.125], [6.292, 8.692, 21.706], [5.18, 3.44, 21.999], [1.885, 4.55, 14.589], [10.408, 3.395, 19.934], [6.294, 1.689, 21.712], [1.579, 5.95, 16.303], [10.435, 6.941, 21.988], [4.419, 8.681, 19.372], [9.067, 6.944, 23.457], [6.623, 10.439, 23.524], [7.769, 8.692, 23.091], [9.02, 5.193, 21.504], [8.117, 4.226, 17.092], [1.369, 3.441, 23.526], [9.065, 10.444, 23.468], [3.766, 1.688, 21.518], [8.546, 9.721, 17.197], [10.406, 9.76, 17.767], [5.761, 5.024, 14.732], [7.771, 1.69, 23.095], [10.431, 10.444, 21.992], [3.814, 3.437, 23.475], [9.174, 3.06, 13.843], [9.417, 1.846, 19.437], [6.294, 5.192, 21.705], [6.624, 3.445, 23.52], [1.372, 6.938, 23.52], [2.756, 6.984, 18.692], [9.064, 3.443, 23.46], [3.2, 7.299, 16.384], [3.766, 5.187, 21.519], [1.769, 2.671, 17.291], [1.048, 1.692, 21.71], [6.625, 6.943, 23.519], [5.85, 0.539, 17.296], [3.334, 6.059, 14.53], [4.905, 4.368, 16.143], [2.449, 1.378, 13.986], [4.376, 9.385, 11.735], [8.191, 7.515, 19.643], [3.546, 0.995, 12.1], [7.081, 9.945, 18.075], [0.761, 5.274, 11.036], [6.032, 3.395, 17.076], [1.145, 2.812, 15.396], [4.112, 0.17, 16.567], [10.187, 8.109, 14.811], [0.029, 2.967, 12.418], [5.004, 7.778, 15.413], [5.008, 0.022, 14.33], [5.006, 6.551, 14.192], [3.701, 9.127, 17.497], [10.404, 5.027, 14.423]]}, "structure_after_r2SCAN": {"cell_angstrom": [10.5, 10.5, 29.0], "elements": "O O Si O Si O Si O O O O Si O Si O O Si O O O O O O Si O O O O Si O O O Si Si Si O O Si O O Si O Si O O Si Si O O Si O Si Si O Si Si O O O O O O O O O O O Si O O Si Si O O Hf Hf O O O Hf Hf O O O O Hf Hf O Hf O Hf Hf O O O O O O O Hf Hf O O O O O O O O O Hf Hf O O O Hf Hf O O Hf O Hf O O O O Hf O Hf Hf O Hf Hf O O O O O Hf O Hf O O O O Ge Ag Ag Ag O Ge O O O Ge O O O Ag Ge O O", "tags": "000011001110110101010000001100001000010110110011101011110100011001001010111221221112122122212111212211112111122112121222212221112221122212121221111111111111111111", "positions_angstrom": [[2.664, 7.051, 7.691], [5.564, 3.476, 8.162], [6.219, 0.589, 7.192], [2.446, 10.055, 9.102], [4.747, 2.021, 11.508], [8.049, 0.697, 10.851], [6.163, 3.412, 6.662], [1.375, 8.033, 5.658], [8.887, 9.452, 12.421], [6.96, 6.98, 10.347], [0.234, 7.673, 12.095], [8.824, 4.387, 7.48], [5.849, 5.046, 11.514], [6.812, 3.774, 11.797], [7.292, 1.156, 8.304], [8.039, 4.179, 12.72], [5.41, 6.345, 6.168], [4.304, 6.907, 10.114], [6.736, 7.254, 5.859], [0.256, 9.786, 10.513], [0.376, 8.959, 7.91], [8.032, 5.595, 8.16], [9.531, 3.603, 8.72], [0.558, 3.048, 8.742], [3.46, 4.846, 8.74], [6.916, 9.828, 6.458], [5.848, 2.664, 12.531], [7.231, 3.104, 10.348], [0.179, 8.973, 6.311], [4.008, 6.889, 5.474], [3.392, 2.081, 8.762], [5.607, 4.732, 5.844], [1.144, 3.833, 11.552], [7.649, 8.38, 6.65], [3.836, 6.4, 8.618], [9.908, 4.815, 6.339], [5.872, 1.86, 6.195], [10.421, 9.277, 12.031], [5.21, 6.528, 7.767], [1.505, 7.628, 9.882], [0.891, 9.412, 14.621], [7.77, 8.082, 8.26], [5.602, 6.542, 11.065], [9.511, 6.9, 9.873], [9.162, 8.438, 6.012], [3.307, 0.58, 8.14], [8.073, 6.839, 9.195], [0.877, 10.062, 13.108], [2.354, 4.166, 12.589], [0.934, 4.253, 6.234], [4.261, 3.309, 10.64], [4.21, 3.451, 9.026], [7.076, 1.53, 9.899], [6.409, 10.252, 12.772], [1.137, 9.125, 9.32], [7.904, 0.241, 12.433], [0.987, 2.714, 5.612], [5.537, 1.115, 10.36], [1.383, 4.032, 7.763], [1.86, 5.415, 5.6], [4.829, 0.07, 7.888], [1.279, 2.986, 10.169], [8.478, 1.389, 13.419], [2.594, 0.757, 6.685], [7.766, 3.491, 6.68], [8.498, 3.25, 15.69], [0.278, 0.039, 5.805], [2.464, 6.873, 6.071], [5.315, 7.369, 12.453], [0.528, 1.597, 7.994], [0.366, 6.818, 10.736], [1.073, 1.298, 6.464], [4.387, 5.851, 17.055], [0.787, 10.524, 15.799], [0.739, 6.277, 18.276], [2.381, 8.919, 22.797], [0.91, 8.922, 21.403], [7.615, 3.328, 18.648], [8.881, 8.93, 21.196], [2.382, 1.917, 22.796], [9.827, 6.684, 15.582], [7.949, 6.279, 16.033], [4.938, 7.063, 19.618], [1.235, 10.67, 23.217], [-0.026, 1.773, 17.532], [2.382, 5.415, 22.794], [10.298, 3.668, 21.681], [10.085, 10.614, 19.386], [7.635, 5.421, 22.781], [3.68, 7.168, 23.166], [5.044, 7.17, 21.691], [5.843, 2.27, 18.553], [3.678, 10.668, 23.172], [6.216, 8.729, 18.235], [10.132, 7.074, 19.625], [3.025, 1.663, 17.372], [8.881, 1.92, 21.199], [7.378, 0.885, 18.797], [0.913, 5.418, 21.398], [5.042, 10.669, 21.693], [3.804, 5.466, 19.055], [3.23, 3.782, 15.615], [4.878, 0.275, 19.506], [2.094, 4.564, 18.332], [3.627, 8.923, 21.21], [9.907, 5.154, 17.25], [0.049, 8.01, 17.269], [4.861, 3.763, 19.462], [2.317, 8.721, 14.863], [6.157, 8.921, 21.397], [5.046, 3.668, 21.69], [1.805, 4.837, 14.414], [10.31, 3.583, 19.599], [6.159, 1.918, 21.404], [1.473, 6.225, 16.082], [10.3, 7.17, 21.679], [4.304, 8.924, 19.104], [8.932, 7.173, 23.149], [6.489, 10.667, 23.215], [7.634, 8.921, 22.782], [8.885, 5.422, 21.196], [7.969, 4.514, 16.95], [1.234, 3.67, 23.217], [8.93, 10.672, 23.159], [3.631, 1.916, 21.21], [8.39, 9.931, 16.751], [10.227, 10.021, 17.448], [5.702, 5.211, 14.577], [7.636, 1.918, 22.786], [10.296, 10.672, 21.684], [3.679, 3.665, 23.166], [9.283, 3.152, 13.854], [9.234, 2.072, 19.146], [6.159, 5.421, 21.396], [6.49, 3.673, 23.212], [1.237, 7.167, 23.212], [2.65, 7.241, 18.416], [8.93, 3.671, 23.152], [3.12, 7.515, 16.2], [3.631, 5.416, 21.21], [1.507, 2.956, 17.123], [0.913, 1.921, 21.401], [6.491, 7.171, 23.21], [5.619, 0.758, 16.896], [3.309, 6.281, 14.355], [4.768, 4.54, 15.924], [2.349, 1.71, 13.874], [4.652, 9.481, 11.39], [8.114, 7.909, 19.288], [3.712, 1.068, 12.29], [6.914, 10.175, 17.607], [0.673, 5.294, 11.018], [5.88, 3.558, 16.846], [0.912, 3.093, 15.197], [3.804, 0.437, 16.381], [10.146, 8.391, 14.663], [0.159, 2.947, 12.436], [4.968, 8.044, 15.249], [4.975, 0.107, 14.255], [4.997, 6.765, 14.074], [3.489, 9.395, 17.267], [10.324, 5.274, 14.211]]}, "run_times": ["melt and quench of 2 cells with the learned potential PET-MAD, 64 runs (162 atoms): 2,078 to 6,622 s each on 4 vCPUs (AMD EPYC, Intel Xeon).", "r²SCAN relaxation, 127 runs (162 atoms): 109 to 910 s each on 16 vCPUs (AMD EPYC, Intel Xeon).", "HSE06 single point, 3 runs (162 atoms): 580 to 706 s each on 16 vCPUs (AMD EPYC)."]}